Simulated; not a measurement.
{"formula": "SrCaAg2As2", "space_group": "P-3m1", "property": "lattice thermal conductivity", "of": {"temperature_K": 600}, "method": {"name": "the phonons' Boltzmann equation with three-phonon, four-phonon and isotope scattering but none by electrons, and wave-like tunnelling between branches, on forces from r²SCAN", "program": "The DFT code, phono3py 4.13 and FourPhonon 1.3, with our own scripts for the force constants", "known_error": "In our tests near 300 K, some in PBEsol, crystals that were too anharmonic for this method or had imaginary modes came out at 0.3 to 4 times the measured value."}, "notes": ["Sr and Ca are ordered here on sites with like surroundings, over which a real sample may mix them at random. The conductivity is the ordered model's. Scattering by disorder is left out, so the disordered alloy's may be several times lower, above all where it mixes unlike masses.", "In r²SCAN the crystal has no gap, or one of under 0.1 eV. Heat that electrons carry, which is most of a good metal's, is left out, and so is their scattering of phonons. In our test, InAs, InSb and black phosphorus, whose calculated gaps are under 0.1 eV, came within 13% of their measured conductivities. Cu, TiC and θ-TaN came within 15% of the lattice's part in published calculations that have that scattering, but W was 4 times as high. Al was about 2 to 3.5 times as high as published even without it. TiN, HfN, TaC and NbC, which were checked for their high values, were 4 to 9 times as high as published lattice parts.", "The supercells' electrons are smeared by 0.2 eV, which weakens any anomaly that comes from the Fermi surface.", "Wavevectors q are in the reciprocal axes of the conventional cell."], "caution": "Some of these results are doubtful; see the notes after them.", "structure": {"cell": {"a": 4.499, "c": 8.063}, "sites": [["Sr", "1a", 0, 0, 0], ["Ca", "1b", 0, 0, 0.5], ["Ag", "2d", "1/3", "2/3", 0.2707], ["As", "2d", "1/3", "2/3", 0.7408]], "relaxed_in": "r²SCAN", "starting_structure": "a calculated one from the Open Quantum Materials Database"}, "values": {"conductivity_W_per_m_K": null}, "ground_state": {"method": "r²SCAN", "program": "dft", "energy_above_hull_meV_per_atom": 19, "magnetic_order": "none"}, "notes_on_the_results": {"notes": ["The conductivity isn't settled, since in displacements as large as thermal motion's at 600 K the cubic forces are 31.8% of the harmonic ones, and we trust force constants of the lattice at rest only up to 30%. The fitted force constants give no imaginary phonon.", "Its phonons' widths are on average 8.2% of their frequencies, where we trust this perturbation theory only up to 8%. The solution itself came to 0.78 W/(m K), as a mean over directions. That and the figures below may be far off, and count as no values. In our tests, crystals that were too anharmonic mostly came out at 0.4 to 0.9 times their measured conductivities, but CuI at 4 times. The force constants were fitted to the forces in 124 randomly displaced supercells, without the long-range forces of Born charges, which need a gap.", "By direction, the solution came to 0.89 W/(m K) in the plane of a and b, and 0.56 along c.", "The heat capacity is 1.74 MJ/(m³ K). In displacements as large as classical thermal motion's, the cubic forces are 32% of the harmonic ones. The strongest bonds set that figure, which says little of a loosely held atom. Over all the modes, most of which carry little heat, the phonons' widths are on average 8.2% of their frequencies. Four-phonon collisions make 25% of the scattering of those that carry the heat.", "Half of the heat is carried by phonons below 43 cm⁻¹, and nine tenths below 100, in a spectrum that reaches 216. Half is carried by free paths of over 5.9 nm, in modes that hold 1.2% of the heat capacity. Half is carried by phonons that are faster than 2.1 km/s, and half by those that live longer than 2.5 ps. These medians follow whichever modes still carry the heat, so more scattering can raise them.", "By frequency, in steps of 20 cm⁻¹ from zero, the shares of the heat are 17, 29, 19, 18, 7, 3, 1 and 2%, with 5% above 160. By branch, counted from the lowest at each wavevector, the first 6 carry 16, 21, 24, 7, 5 and 9%, and the other 12 together 17%.", "These are the 8 modes with the largest shares of the heat on this mesh of 2,025 wavevectors, each with its number of equivalent wavevectors, its frequency, speed and lifetime, and their joint share: branch 3 at q = (1/15, 0, 0), ×6, 27 cm⁻¹, 4.7 km/s, 14 ps, 8.0%; branch 2 at q = (1/15, 0, 0), ×6, 14 cm⁻¹, 2.4 km/s, 24 ps, 3.7%; branch 3 at q = (0, 0, 1/9), ×2, 16 cm⁻¹, 3.4 km/s, 36 ps, 3.2%; branch 3 at q = (1/15, 0, 1/9), ×6, 32 cm⁻¹, 4.4 km/s, 6.3 ps, 2.6%; branch 3 at q = (0, 1/15, 1/9), ×6, 30 cm⁻¹, 4.1 km/s, 6.8 ps, 2.5%; branch 1 at q = (1/15, 0, 0), ×6, 12 cm⁻¹, 2.1 km/s, 14 ps, 1.8%; branch 2 at q = (1/15, 0, 1/9), ×6, 16 cm⁻¹, 2.1 km/s, 17 ps, 1.7%; branch 1 at q = (0, 1/15, 1/9), ×6, 17 cm⁻¹, 2.2 km/s, 16 ps, 1.6%. The modes nearest Γ also stand for the longer waves that the mesh misses, so their shares, and those of the lowest frequencies, depend on the mesh. The four-phonon rates are sampled at random, so the lifetime and share of a mode that is scattered mostly that way can be far off.", "It would be 33% higher without four-phonon scattering, the same with one isotope of each element, and the same by relaxation times, which treat every collision as resisting the flow. Tunnelling between modes gives 19% of it, or 0.15 W/(m K), which is left out of the shares of the heat above. Our own correction for the longest sound waves, which phono3py's mesh samples poorly, gives 10% of the conductivity. In grains of 100 nm, whose walls scatter every phonon, it is 0.69 W/(m K), or 88% as much. That includes 0.15 W/(m K) of tunnelling, which was calculated again with the walls' scattering added to the modes' widths. Of the heat in those grains, tunnelling aside, half is carried below 51 cm⁻¹ and nine tenths below 108, and the lowest three branches carry 56%. With tunnelling, the conductivity within such a grain is 0.79 W/(m K) along a, 0.79 along b and 0.48 along c. Tunnelling isn't calculated again for the mean values without four-phonon scattering and with one isotope of each element, but is held at 0.15 W/(m K).", "By the fitted force constants, the lowest optical mode at Γ is 38 cm⁻¹, moving the atoms mostly along c, with 61% of its kinetic energy on As and 38% on Ag; and the lowest mode of the waves that double the cell, at M, is 38 cm⁻¹, moving the atoms mostly along c, with 75% of its kinetic energy on Ag and 12% on Sr. Under 40 cm⁻¹ the fit can be off by tens of cm⁻¹, and can hide a weak instability. A mode can be low because its atoms are heavy, so these shares needn't show which atom is held most loosely.", "At 600 K its phonons are strongly damped. Heat then also shifts their frequencies, which is left out, and can change the value by a third or more.", "A separate calculation of its harmonic spectrum, by frozen waves, found no imaginary mode at its own wavevectors.", "The remaining notes are on the crystal's structure and ground state.", "In r²SCAN, a gap as narrow as this crystal's is often half the real one, or less."]}, "run_times": {"this_property": ["Drawing of randomly displaced supercells: 1 s on 4 vCPUs (AMD EPYC).", "r²SCAN single point, 122 runs: from 12 s (18 atoms, 48 k-points) to 53 s (30 atoms, 60 k-points) on 16 vCPUs (AMD EPYC), summing to 49 min.", "r²SCAN single point, 6 runs (18 atoms, 36 k-points): 24 to 29 s each on 4 vCPUs (AMD EPYC), summing to 2.6 min.", "phono3py and FourPhonon, phonon Boltzmann transport with three-phonon scattering and randomly sampled four-phonon processes, after a fit of force constants to given forces (6 atoms, 2,025 three-phonon q-points): 2.7 min on 16 vCPUs (AMD EPYC).", "Together these used 14 vCPU-hours."]}}